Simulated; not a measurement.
{"formula": "Ca2Pd4GaSn3", "space_group": "P-4m2", "property": "optical response and colour of a metal", "method": {"name": "r²SCAN", "program": "dft", "known_error": "In our tests on 21 metals, its reflectance near 633 nm missed the measured one by 4 percentage points in the median, but by 19 to 28 in copper, TiN and AuAl₂, and in an earlier test by 38 in VN."}, "notes": ["The spectrum is that of independent particles, without local fields or spin–orbit coupling. The free electrons' damping isn't calculated, but taken as 0.1 eV. The transitions between bands are smeared by 0.1 eV, and their lifetimes, which would smooth peaks and dips, are left out.", "A reflectance is a flat surface's at normal incidence, and the colour is that of its mirror reflection in daylight. They and ε are means over polarisations. The film is free-standing and has that mean ε, and the sunlight is AM1.5G. The sphere is far smaller than the wavelength, and a value for a range is a mean over photon energy.", "The lowest plasmon is taken as the first energy at which ε₁ rises through zero with an ε₂ under 2, or under 5 if that zero is sharp. The strongest peak of energy loss can lie far higher. Over 8 eV ε₁ often grazes zero, so the plasmon can be many eV wide, and another zero could have counted. Its energy hasn't been tested against measurement."], "values": {"unscreened_plasma_energy_of_free_electrons_eV": 5.3, "least_unscreened_plasma_energy_over_polarisations_eV": 4.35, "polarisation_of_plasmon_and_onset": "across c", "lowest_plasmon_eV": 12.52, "interband_onset_eV": null, "reflectance_percent": {"450 nm": 50, "550 nm": 71, "633 nm": 75, "650 nm": 75}, "permittivity_at_633_nm": {"ε1": -14, "ε2": 9.9}, "interband_ε2": {"0.5 eV": 82, "0.75 eV": 46, "1 eV": 28, "1.25 eV": 22, "1.5 eV": 16, "2 eV": 8.8, "3 eV": 4.3, "5 eV": 6.3}, "plasmonic_quality_−ε1/ε2_at_633_nm": 1.4, "colour_CIELAB": {"L*": 87, "a*": -3, "b*": 17, "C*": 18}, "sunlight_absorbed_by_an_opaque_piece_percent": 29, "daylight_through_a_10_nm_film_percent": 45, "width_of_hyperbolic_range_eV": 0.0, "absorption_of_a_small_sphere_in_water_um2_per_um3": {"400 to 700 nm": 38, "700 to 1350 nm": 4.3}, "mean_interband_ε2_from_800_to_2500_nm": 35}, "structure": {"cell": {"a": 4.421, "c": 10.961}, "sites": [["Ca", "2g", 0, 0.5, 0.2535], ["Pd", "1a", 0, 0, 0], ["Pd", "1b", 0.5, 0.5, 0], ["Pd", "2g", 0, 0.5, 0.6291], ["Ga", "1c", 0.5, 0.5, 0.5], ["Sn", "1d", 0, 0, 0.5], ["Sn", "2g", 0, 0.5, 0.8677]], "relaxed_in": "r²SCAN", "starting_structure": "a guess, made by putting other elements into a known structure and scaling its cell"}, "ground_state": {"method": "r²SCAN", "program": "dft", "energy_above_hull_meV_per_atom": 41, "magnetic_order": "none"}, "notes_on_the_results": {"notes": ["The free electrons' plasma energy is 5.30 eV (5.7 across c and 4.4 along c). The plasmon is given for light polarised across c, where the crystal conducts best. That polarisation's ε₁ first rises through zero at 3.53 eV, but with an ε₂ of 4.8 that is too damped to count as a plasmon. With such a loss a zero counts only if its width is under a fifth of its energy, and this one's width is 2.16 eV. The lowest zero that is sharp, or has little loss, is the plasmon at 12.52 eV. By axis, the lowest plasmons are: none under 8 eV (a zero at 3.53 eV is too damped) across c and 3.02 eV along c.", "Up to 8 eV, the mean ε₂ of the transitions between bands has a local peak of 6.8 at 4.6 eV. For light polarised across c, the ε₂ of the transitions between bands is already over 1 at 0.3 eV, the lowest energy that is looked at, so no onset is given. A clear window, in which it stays under 1 just above the plasmon, is looked for only where the plasmon lies under 5 eV.", "At 633 nm, depending on the polarisation, it reflects 74% across c and 77% along c, a contrast of 3 points.", "Between 0.5 and 5 eV, a small sphere of it in water absorbs with its most prominent peak at 2.75 eV, where its cross-section for each volume is 72 μm² per μm³ and ε is −3.2 + 3.1i. The sphere's plasmon needs ε₁ near −3.5 and a small ε₂.", "From 4.10 eV to 5.08 eV, ε₁ is negative for one polarisation and positive for another, and that is the widest of several such stretches. But to count as hyperbolic it has to be larger in size than ε₂ in both, and no such range is 0.05 eV wide. Within that stretch it comes nearest at 4.60 eV, where ε is 0.68 + 6.3i across c and −0.89 + 7.8i along c."]}, "run_times": {"this_property": ["r²SCAN single point with independent-particle optics (10 atoms, 294 k-points, 147-point k-mesh for the optics, 169 bands, k·p interpolation between the k-points): 2.1 min on 4 vCPUs (AMD EPYC)."]}}